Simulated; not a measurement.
{"formula": "AgPt2S4", "space_group": "Fd-3m", "property": "electric field gradients and quadrupole couplings", "method": {"name": "r²SCAN", "program": "dft", "known_error": "In our tests on 74 crystals, 83 quadrupole couplings of various elements lay typically 10% from the measured ones, and within 25% four times in five, though small ones can be far off."}, "notes": ["The gradients are for atoms at rest. Vzz is the tensor's principal value of largest size. A coupling is the size of eQVzz/h, for the isotope's tabulated quadrupole moment Q (Stone, IAEA, INDC(NDS)-0833, 2021).", "Spin–orbit coupling is left out, which can move the gradients at and beside Pt. In our tests it moved some heavy elements' by next to nothing, and Bi's in Bi₂Se₃ by over half."], "caution": "The crystal's structure or ground state is in some doubt; see the notes after the results.", "structure": {"origin_choice": 2, "cell": {"a": 10.268}, "sites": [["Ag", "8a", 0.125, 0.125, 0.125], ["Pt", "16d", 0.5, 0.5, 0.5], ["S", "32e", 0.2655, 0.2655, 0.2655]], "relaxed_in": "r²SCAN", "starting_structure": "a calculated one from the Alexandria database"}, "values": {"sites": {"Ag": {"Vzz_1e21_V_per_m2": 0.0}, "Pt": {"Vzz_1e21_V_per_m2": null}, "S": {"Vzz_1e21_V_per_m2": -3.26, "asymmetry": 0.0, "Vzz_axis": "along ⟨111⟩ (towards a neighbouring Ag)", "isotope": "33S", "quadrupole_coupling_size_MHz": 5.48, "highest_NQR_line_MHz": 2.74}}}, "ground_state": {"method": "r²SCAN", "program": "dft", "energy_above_hull_meV_per_atom": 57, "magnetic_order": "none"}, "notes_on_the_results": {"notes": ["In 10²¹ V/m², Vzz comes out as −8.93 (asymmetry 0.00) at Pt. That isn't given as a value, since it's what is left of large parts that cancel, on which our codes have disagreed.", "Among the atoms of S, Vzz lies along 4 different directions.", "By Löwdin's projections, S's p orbital along the axis of Vzz holds 1.57 electrons, and the two across it 1.47 each on average. These counts move charge from anions to cations, so they compare only between sites with like neighbours, and to about 0.03 electron. In our tests an imbalance of under 0.2 electron followed the gradient poorly.", "The remaining notes are on the crystal's structure and ground state.", "The crystal lies 57 meV per atom above another structure of this formula, one built by analogy with a form of CuPt₂S₄, in space group P2/m."]}, "run_times": {"this_property": ["r²SCAN single point with electric field gradients, 2 runs (14 atoms): 10 s (9×9×9 k-mesh) and 17 s (7×7×7 k-mesh) on 4 vCPUs.", "r²SCAN single point (14 atoms, 7×7×7 k-mesh): 8 s on 4 vCPUs (AMD EPYC).", "Together these used 2.3 vCPU-minutes."]}}